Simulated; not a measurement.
{"formula": "Sr2Mg2As3", "space_group": "C2/m", "property": "Seebeck coefficient against doping and temperature", "of": {"carriers": "electrons"}, "method": {"name": "Boltzmann equation at a constant relaxation time, on r²SCAN's bands with spin–orbit coupling and without rVV10", "program": "The DFT code and BoltzTraP2 26.3.1", "known_error": "In our tests on 18 doped crystals with gaps under 1 eV in r²SCAN, it missed 76 measured coefficients by 24 μV/K in the median, and nine in ten by under 100. Our checks add no k-points between the lines that a note describes, so a value can occasionally be off by several times what they show, above all where many bands cross near an edge, as in a supercell."}, "notes": ["Each mass is that of one parabolic band with as many electrons and the same conductivity or Seebeck coefficient. Those are of the electrons alone, and count the undoped crystal's own among them. The Seebeck mass is null where no such band was found.", "While one sign of carrier conducts, the coefficient depends on how the relaxation time changes with energy, and not on its length. The second set of values has scattering in proportion to the density of states, which in doped crystals missed measurements by more, nearly always falling short, and sometimes had the wrong sign.", "The highest power factor is sought among the dopings of 10¹⁷ to 10²¹ per cm³ that give the coefficient the carriers' own sign, and leave the Fermi level within 0.5 eV of the gap.", "Doping only moves the Fermi level in the static crystal's bands, which is crude at 10²¹ per cm³. Phonon drag and polarons are left out, and whether the crystal can be so doped or so heated isn't calculated."], "caution": "Some of these results are doubtful; see the notes after them.", "values": {"net_doping_per_cm3": [1e+18, 1e+19, 1e+20, 1e+21], "seebeck_coefficient_microvolt_per_K": {"300 K": [-514, -316, -129, 1], "600 K": [-563, -384, -189, -24], "900 K": [-48, -372, -228, -53]}, "seebeck_coefficient_with_scattering_by_density_of_states_microvolt_per_K": {"300 K": [-466, -272, -97, 26], "600 K": [-519, -343, -149, 23], "900 K": [13, -325, -188, -14]}, "seebeck_coefficient_by_axis_microvolt_per_K": {"best conducting": {"300 K": [-511, -314, -125, -9], "600 K": [-560, -393, -199, -28], "900 K": [86, -350, -236, -52]}, "second": {"300 K": [-517, -320, -134, 19], "600 K": [-568, -375, -178, -8], "900 K": [-336, -397, -216, -43]}, "third": {"300 K": [-507, -310, -126, -14], "600 K": [-544, -380, -186, -100], "900 K": [-25, -372, -251, -128]}}, "conductivity_over_relaxation_time_1e18_per_ohm_m_s": {"300 K": [0.048, 0.47, 4.4, 17], "600 K": [0.038, 0.37, 3.4, 15], "900 K": [0.12, 0.3, 2.6, 13]}, "conductivity_over_relaxation_time_by_axis_1e18_per_ohm_m_s": {"best conducting": {"300 K": [0.07, 0.7, 6.4, 31], "600 K": [0.056, 0.54, 5.1, 27], "900 K": [0.24, 0.46, 3.9, 22]}, "second": {"300 K": [0.066, 0.66, 6.2, 17], "600 K": [0.053, 0.52, 4.7, 17], "900 K": [0.11, 0.39, 3.4, 15]}, "third": {"300 K": [0.0069, 0.068, 0.61, 1.4], "600 K": [0.0052, 0.05, 0.46, 2.1], "900 K": [0.02, 0.042, 0.36, 2.3]}}, "undoped_seebeck_coefficient_microvolt_per_K": {"300 K": -11, "600 K": 34, "900 K": 71}, "undoped_seebeck_coefficient_with_scattering_by_density_of_states_microvolt_per_K": {"300 K": 151, "600 K": 100, "900 K": 121}, "undoped_seebeck_coefficient_by_axis_microvolt_per_K": {"best conducting": {"300 K": 338, "600 K": 220, "900 K": 198}, "second": {"300 K": -803, "600 K": -398, "900 K": -255}, "third": {"300 K": 329, "600 K": 119, "900 K": 54}}, "undoped_conductivity_over_relaxation_time_1e18_per_ohm_m_s": {"300 K": 3.7e-06, "600 K": 0.0083, "900 K": 0.12}, "undoped_conductivity_over_relaxation_time_by_axis_1e18_per_ohm_m_s": {"best conducting": {"300 K": 6.9e-06, "600 K": 0.016, "900 K": 0.26}, "second": {"300 K": 3.4e-06, "600 K": 0.0072, "900 K": 0.099}, "third": {"300 K": 8.7e-07, "600 K": 0.0015, "900 K": 0.02}}, "undoped_carriers_of_each_sign_per_cm3": {"300 K": 39000000000000.0, "600 K": 1.1e+17, "900 K": 2e+18}, "fermi_level_above_the_conduction_band_bottom_eV": {"300 K": [-0.09, -0.03, 0.05, 0.25], "600 K": [-0.24, -0.12, 0.01, 0.24], "900 K": [-0.34, -0.23, -0.05, 0.21]}, "conductivity_mass_in_electron_masses": {"300 K": [0.59, 0.59, 0.64, 1.7], "600 K": [0.75, 0.76, 0.82, 1.9], "900 K": [1.0, 1.0, 1.1, 2.1]}, "seebeck_mass_in_electron_masses": {"300 K": [1.2, 1.2, 1.1, null], "600 K": [1.0, 0.99, 0.94, 0.4], "900 K": [0.91, 0.91, 0.88, 0.6]}, "highest_power_factor_over_relaxation_time_1e10_W_per_m_K2_s": {"300 K": 7.8, "600 K": 12, "900 K": 14}, "doping_at_that_power_factor_per_cm3": {"300 K": 6e+19, "600 K": 1e+20, "900 K": 2e+20}, "seebeck_coefficient_at_that_power_factor_microvolt_per_K": {"300 K": -168, "600 K": -183, "900 K": -190}, "gap_of_these_bands_eV": 0.7}, "structure": {"cell": {"a": 16.411, "b": 4.413, "c": 12.309, "beta": 126.12}, "sites": [["Sr", "4i", 0.1134, 0, 0.4629], ["Sr", "4i", 0.2304, 0, 0.8311], ["Mg", "4i", 0.0878, 0, 0.156], ["Mg", "4i", 0.4595, 0, 0.1829], ["As", "4i", 0.1172, 0, 0.9654], ["As", "4i", 0.3463, 0, 0.6953], ["As", "4i", 0.4256, 0, 0.3782]], "relaxed_in": "r²SCAN+rVV10", "starting_structure": "a calculated one, made by putting other elements into a structure from the Materials Project or the Crystallography Open Database and relaxing it with the learned potential PET-OMat"}, "ground_state": {"method": "r²SCAN+rVV10", "program": "dft", "energy_above_hull_meV_per_atom": 26, "magnetic_order": "none"}, "notes_on_the_results": {"notes": ["The undoped crystal's own electrons and holes change the coefficient by 10 μV/K or more up to 10¹⁸ per cm³ at 600 K and up to 10¹⁹ at 900 K, and the second set's often at heavier doping and lower temperature too. Those values hang on the gap, and on giving electrons and holes the same relaxation time. r²SCAN usually makes a gap too narrow. HSE06 gives these bands a gap of 1.00 eV.", "The bands have a gap of 0.70 eV, against a gap of 0.70 eV without spin–orbit coupling.", "Within 0.3 eV of their bottom, the conduction bands have minima at the zone-boundary point k = (1, 0, −0.5) (one valley) and at a point near k = (0.21, 0, 0.17) (2 valleys, 0.01 eV higher). Here k is in the reciprocal axes of the conventional cell. Valleys with a barrier of under 15 meV between them count as one. Where two bands cross, the interpolation can make the crossing look like a valley.", "The sums count the calculated bands' states within 1.2 eV of the band edges, with BoltzTraP2's limit on the Fermi function's argument (fd._FD_XMAX) set to 60. For the second set, our script finds the mean squared velocity at each energy in bins of 0.005 meV, on up to eight randomly shifted k-meshes.", "BoltzTraP2 interpolated the bands from 519 k-points that symmetry leaves distinct, and misses further points near the edges by about 1 meV. The crystal's lattice planes lie up to 9.9 Å apart, so each k-point near a band edge was put on a line of 12 across the zone, at right angles to those planes. As a check, the sums were repeated with lines of half as many, and with a Fourier series that is smoother from one line to the next, each time with other random shifts. That changes the given tables of Seebeck coefficients and conductivities by 2% or less, with a coefficient's size taken as at least 86 μV/K and at most 500.", "The undoped values hang on the gap, and the coefficient above all on the assumption that electrons and holes have the same relaxation time. At 300 K the two sets disagree even in its sign, so the bands alone don't settle it. At 300 K they hold only for a perfect crystal, since a real one's defects can outnumber so few carriers.", "The values without an axis are for grains of all orientations side by side. In so low a symmetry the axes are the conductivity's principal ones, which are found anew at each doping and temperature. It can conduct under 5% as well along the third as it does at best, so the coefficient there is of little use, and a few carriers of the other sign can set it.", "The remaining notes are on the crystal's structure and ground state.", "At its size, the gap in r²SCAN+rVV10 is typically 20 to 40% too narrow, by our tests, and can be under half the real one."]}, "run_times": {"this_property": ["r²SCAN single point (14 atoms, 30 k-points): 12 s on 4 vCPUs (AMD EPYC).", "r²SCAN single point (14 atoms, 120 k-points): 9 s on 16 vCPUs (AMD EPYC).", "r²SCAN single point with band energies, 2 runs (14 atoms, 81 k-points): 18 s (bands at 65 k-points) and 25 s (bands at 139 k-points) on 16 vCPUs (AMD EPYC).", "r²SCAN single point with band energies (14 atoms, 81 k-points, bands at 11 k-points): 21 s on 4 vCPUs (AMD EPYC).", "r²SCAN+SOC single point with band energies, 3 runs (14 atoms, 81 k-points): from 26 s (bands at 36 k-points) to 48 s (bands at 133 k-points) on 16 vCPUs (AMD EPYC), summing to 1.8 min.", "r²SCAN+SOC single point with band energies, 2 runs (14 atoms, 81 k-points): 3.7 min (bands at 151 k-points) and 4.8 min (bands at 152 k-points) on 16 vCPUs (Intel Xeon).", "BoltzTraP2, band interpolation and Boltzmann transport, 3 runs (14 atoms, 8 bands): from 11 s (438 irreducible k-points) to 18 s (519 irreducible k-points) on 4 vCPUs (AMD EPYC), summing to 42 s.", "BoltzTraP2, band interpolation and search for valleys (14 atoms, 8 bands, 222 irreducible k-points): 3 s on 4 vCPUs (AMD EPYC).", "Together these used 3.1 vCPU-hours."]}}